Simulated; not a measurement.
{"formula": "K2SrCu3F12", "space_group": "R-3m", "property": "relaxed structure and formation energy", "method": {"name": "r²SCAN", "program": "dft", "known_error": "On oxides and halides in our tests, it missed measured formation enthalpies by 0.07 eV per atom and volumes by 1% on average. Its competing phases and elements may have used any of our builds. Put on one zero, their energies agreed within 0.13 meV per atom in nine of ten, but about one magnetic run in fifty ended in another state."}, "notes": ["A learned potential took the relaxation's first steps, and DFT finished it. No distortion of lower symmetry was looked for, except any that an order of spins or orbitals brings, so the crystal may be unstable against one.", "The hull is built from a list of measured and predicted phases of these elements, in the same method. Most of those were relaxed by a learned potential and then loosely by DFT, which in a few left the potential's cell as it was.", "In our tests the cohesive energies of 22 transition metals missed by 0.4 eV per atom on average, and a compound carries its elements' errors in proportion.", "The states at the Fermi level are averaged over about 0.1 eV.", "A label such as F1 counts that element's sites, in the structure's order.", "The formation energy is relative to bcc K, fcc Sr (ferromagnetic in r²SCAN, unlike the real metal; the moments lower that metal by about 8 meV per Sr atom), fcc Cu and F₂ molecules.", "Our list of phases has no other structure of this formula, so none was compared.", "A non-collinear magnetic order, of which none was calculated, may be lower.", "Without a U, r²SCAN can turn an insulating oxide or halide with moments into a metal.", "r²SCAN can give a metal moments that are too large, or that the real one lacks, and can choose the wrong order."], "caution": "Some of these results are doubtful; see the notes after them.", "structure": {"cell": {"a": 7.354, "c": 16.435}, "sites": [["K", "6c", 0, 0, 0.386], ["Sr", "3a", 0, 0, 0], ["Cu", "9d", 0.5, 0, 0.5], ["F", "18h", 0.126, 0.874, 0.1479], ["F", "18h", 0.1485, 0.8515, 0.7212]], "relaxed_in": "r²SCAN", "before_relaxation": {"source": "a calculated one from the Alexandria database", "space_group": "R-3m", "cell": {"a": 7.504, "c": 16.669}, "sites": [["K", "6c", 0, 0, 0.3836], ["Sr", "3a", 0, 0, 0], ["Cu", "9d", 0.5, 0, 0.5], ["F", "18h", 0.1257, 0.8743, 0.1488], ["F", "18h", 0.1508, 0.8492, 0.7207]]}}, "values": {"formation_energy_eV_per_atom": -2.488, "energy_above_hull_meV_per_atom": 1, "cohesive_energy_eV_per_atom": 3.92, "band_gap_eV": 0.0, "states_at_fermi_level_per_eV_per_atom": 0.22, "unenhanced_sommerfeld_coefficient_mJ_per_K2_per_mol_of_atoms": 0.51, "density_g_per_cm3": 3.78, "volume_Å3_per_atom": 14.26, "magnetic_order": "antiferromagnetic", "kind_of_order_is_decided_in_this_method": false, "net_moment_μB_per_formula_unit": 0.0, "dimensions_of_bonding": 3, "is_polar": false, "nearest_neighbours_Å": {"Cu–F": 1.86, "Sr–F": 2.52, "K–F": 2.59}, "neighbours": {"K": "9 F (3 at 2.59, 3 at 3.07 and 3 at 3.43 Å) [6 more F at 3.68 Å]", "Sr": "12 F (6 at 2.52 and 6 at 2.91 Å) [distorted SrF₁₂ icosahedron]", "Cu": "6 F (2 at 1.86 and 4 at 1.94 Å) [CuF₆ octahedron, angles 86 to 94°]", "F1": "2 Cu at 1.94 Å (142° apart), 1 Sr at 2.91 Å and 2 K at 3.07 and 3.43 Å", "F2": "1 Cu at 1.86 Å, 1 Sr at 2.52 Å and 1 K at 2.59 Å"}, "shortest_distances_of_other_pairs_Å": {"Sr–Cu": 3.47, "Cu–Cu": 3.68, "K–K": 3.75}, "lowest_mixture_of_other_formulas": [{"formula": "K3Cu5F15", "space_group": "P4/mbm", "share_of_atoms": 0.426, "formation_energy_eV_per_atom": -2.174, "structure_is_by_analogy": true}, {"formula": "KCuF4", "space_group": "Cmcm", "share_of_atoms": 0.333, "formation_energy_eV_per_atom": -2.201, "structure_is_from": "our own calculations"}, {"formula": "SrF2", "space_group": "Fm-3m", "share_of_atoms": 0.167, "formation_energy_eV_per_atom": -4.24, "structure_is_from": "the Materials Project"}, {"formula": "CuF3", "space_group": "R-3c", "share_of_atoms": 0.074, "formation_energy_eV_per_atom": -1.662, "structure_is_from": "our own calculations"}], "energy_above_that_mixture_meV_per_atom": 1}, "notes_on_the_results": {"notes": ["Through its 12 F, Sr shares faces with 6 Cu. Through its 6 F, Cu shares faces with 2 Sr, and corners with 4 Cu (Cu–F–Cu 142°). That count leaves out K.", "The magnetic order is undecided, since the lowest states are too close to rank with confidence.", "In its magnetic order, a distortion strains the crystal by up to 1.6% and shifts atoms by up to 0.09 Å, which is averaged out in the structure that is given. Before that averaging, 2/3 of Cu has 6 F (2 at 1.86, 2 at 1.93 and 2 at 1.97 Å) and 1/3 has 6 F (2 at 1.86 and 4 at 1.93 Å).", "Its Fermi level lies about 0.4 eV above a gap of about 0.4 eV, with 2 electrons between them for every 36 atoms."]}, "run_times": {"relaxation_and_ground_state": ["The learned potential PET-MAD, first guess at the structure, which DFT may not use (18 atoms): 13 s on 4 vCPUs (AMD EPYC).", "r²SCAN single point, 5 runs (18 atoms): from 11 s (80 k-points, light settings) to 24 s (50 k-points, spin-polarised) on 4 vCPUs (Intel Xeon), summing to 94 s.", "r²SCAN single point, 12 runs (spin-polarised): from 8 s (36 atoms, 49 k-points, light settings) to 90 s (36 atoms, 242 k-points) on 16 vCPUs, summing to 5.5 min.", "r²SCAN relaxation, 3 runs (spin-polarised, 6 steps): from 16 s (18 atoms, 175 k-points) to 1.9 min (36 atoms, 108 k-points) on 16 vCPUs, summing to 2.9 min.", "r²SCAN single point with band energies (36 atoms, 242 k-points, bands at 149 k-points, spin-polarised): 4.3 min on 16 vCPUs (Intel Xeon).", "Together these used 3.5 vCPU-hours."]}}